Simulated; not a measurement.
{"formula": "TlNbO3", "space_group": "R-3", "property": "Bader charges", "method": {"name": "r²SCAN+rVV10, with Bader's analysis of the density", "program": "our DFT code", "known_error": "In our tests on over 100 crystals, our DFT code's and VASP's mean charges of an element differed by 0.01 e in the median, and by about 0.3 e at most, in perchlorates, where our DFT code's match a calculation with all the electrons."}, "notes": ["A Bader charge is not an oxidation state: in a salt it's usually smaller, and in an alloy it also counts how the atoms share the space.", "Our own script averages the atoms' charges, and gives any maximum of the density on a bond between two like atoms of a non-metal or metalloid to those atoms.", "The values leave out spin–orbit coupling.", "The remaining notes are on the crystal's structure and ground state.", "The gap in r²SCAN+rVV10 is typically 20 to 30% too narrow, by our tests.", "With spin–orbit coupling a gap in r²SCAN+rVV10 is usually too narrow, so it needn't be nearer the real one than the gap without."], "values": {"mean_charges_e": {"Tl": 0.79, "Nb": 2.82, "O": -1.21}, "mean_basin_volumes_Å3": {"Tl": 28.1, "Nb": 9.2, "O": 14.9}}, "structure": {"cell": {"a": 5.378, "c": 19.835}, "sites": [["Tl", "6c", 0, 0, 0.1294], ["Nb", "6c", 0, 0, 0.3428], ["O", "18f", 0.0044, 0.3987, 0.9435]], "relaxed_in": "r²SCAN+rVV10", "starting_structure": "a calculated one from the Alexandria database"}, "ground_state": {"method": "r²SCAN+rVV10", "program": "our DFT code", "energy_above_hull_meV_per_atom": 18, "magnetic_order": "none"}, "notes_on_the_results": {"notes": ["The remaining notes are on the crystal's structure and ground state.", "The crystal lies 18 meV per atom above another structure of this formula, one from the Materials Project in space group P1."]}, "run_times": {"this_property": ["Our DFT code, r²SCAN+rVV10 single point with Bader charges (10 atoms, 245 k-points): 36 s on 4 vCPUs (Intel Xeon)."]}}